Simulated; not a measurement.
{"step": "CH3CHCH2* → CH3CHCH* + H*", "face": "IrSi(011)", "about": "Part of a network of reactions for the thermal atomic layer deposition of IrSi on itself. The slab was cut from the crystal at rev-vdW-DF2's lattice (a = 5.556, b = 3.295, c = 6.265 Å), and is 7.4 Å thick, with its lowest 50% of atoms held and Si outermost. In rev-vdW-DF2 it had the lowest surface energy, by only 1 to 3%, of 38 endings of 9 low-index faces that aren't polar, each in its smallest cell, at chemical potentials midway between those of the film's equilibria with its two neighbouring solids. In rev-vdW-DF2's tests of this slab with Cl, CO and an adatom, a finer k-mesh than the energies' moved an energy of adsorption by up to 0.03 eV (1.6%), and more held layers by 0.07 eV (4.1%), where the percentages are of those energies' mean size.", "method": "Plane-wave PAW DFT in our DFT code. rev-vdW-DF2 made the structures and vibrations, from starts that learned potentials proposed, and r²SCAN+rVV10, optB88-vdW and RPBE are single points on those structures. optB88-vdW is close kin to rev-vdW-DF2, so their agreement shows little, and RPBE has no dispersion, so it binds large fragments too weakly. A star marks what is adsorbed. Each fragment is alone in its cell on a clean face, where a film that grows is crowded and rough. Energies are electronic, with no zero-point energy unless they say so. The slab is Ir48Si48, with its lowest 48 atoms held, in a cell of 1.57 nm² by 25 Å, with a dipole correction. Its k-mesh is 2×2 shifted for structures and 2×2 shifted for energies, which are extrapolated from a Gaussian smearing of 0.2 eV. Each energy had a search for lower electronic states. rev-vdW-DF2's also tested for a magnet, and the other methods have spin only where it found one. Wavenumbers are with the slab held still, so by the reduced mass the stretch of a bond to one of its atoms is too low, by up to about half where that atom is much the lighter. Reactants and products are each at their lowest found, and apart, from runs that aren't among those timed here. Free molecules and solids were relaxed in rev-vdW-DF2 too, in cells and meshes of their own, and each method has one cutoff for them and the slab. Atoms count as bonded within 1.22 times the sum of their covalent radii plus 0.1 Å, and hollows of different stacking aren't told apart.", "search": "The learned potential PET-MAD began 18 scans and 40 guesses with the bonds half made, and refined the lowest, which it also tried at 24 other places. Another learned potential climbed from 32 copies of the lowest tops. DFT tried 4 of the lowest paths, and a lower one may exist. Moves between sites and conformers are taken to be faster than the step. One calculator jumped between all these structures, which is the likely cause of any warning on its trajectory's energy.", "known_errors": ["Against 15 barriers of small molecules on Ru, Rh, Ir and NiAl, derived from measurements (three are those of functionals that match molecular beams, one of them RPBE), the mean absolute error was 0.41 eV (46% of the mean size) in rev-vdW-DF2, 0.50 (55%) in r²SCAN+rVV10, 0.35 (39%) in optB88-vdW and 0.16 (18%) in RPBE. On average rev-vdW-DF2 put the 7 from the gas 0.56 eV (77%) too low, the 5 splittings on the surface 0.29 eV (31%) too low and the 3 recombinations 0.28 eV (22%) too high. In rev-vdW-DF2, 29 differences between them of over 0.2 eV (0.87 on average) were 58% off, and 86% had the right sign. So rev-vdW-DF2 missed our pass mark (0.2 eV and 25%, with differences under 50% off and 85% right in sign). RPBE met it. Trends between faces are barely tested. No measured case had a halogen, a precursor or a large ligand, or was on Mo or a silicide.", "A random 162 steps were searched again on PET-MAD alone, about three times as hard and from another seed. In rev-vdW-DF2 its top was over 0.1 eV lower (about 14% of a typical barrier) in 24, and that much higher in 11. Only 10 of the lower ones were converged saddles that lead to the products, and those were at most 0.5 eV lower.", "As a test of the program alone, VASP made r²SCAN+rVV10 single points on the same structures for 1099 steps of smaller fragments without spin. Its barriers differed from our DFT code's by a mean 0.004 eV (0.6% of their mean size), and by at most 0.03."], "outcome": "The top is a saddle that was converged on DFT's forces, with a negative curvature along its mode. DFT relaxations from its two sides gave the structures before and after it. Those could stop at 0.05 eV/Å, so either may be a shelf and no true minimum.", "top_above_the_reactants_eV": {"rev-vdW-DF2": 0.74, "r²SCAN+rVV10": 0.82, "optB88-vdW": 0.8, "RPBE": 0.77, "range": "0.08 eV, 10% of their mean size (0.08 eV without RPBE)"}, "top_above_the_free_molecule_eV": {"rev-vdW-DF2": -0.42, "r²SCAN+rVV10": -0.62, "optB88-vdW": -0.3, "RPBE": 0.53, "range": "1.15 eV, 246% of their mean size (0.32 eV without RPBE)", "signs": "differ, but only by RPBE's"}, "reaction_energy_eV": {"rev-vdW-DF2": 0.19, "r²SCAN+rVV10": 0.04, "optB88-vdW": 0.32, "RPBE": 0.18, "range": "0.28 eV, 153% of their mean size (0.28 eV without RPBE)", "signs": "agree"}, "rates": {"about": "By transition-state theory, at kT/h over the highest in free energy of the top and the two sides, with no tunnelling, diffusion or count of equivalent paths. Where two fragments meet, a constant is per site, and is to be multiplied by both coverages. The adsorbate's atoms vibrate harmonically on a rigid slab, with imaginary modes and those under 50 cm⁻¹ raised to that, which understates the entropy of what is loosely bound.", "°C": [200, 300, 400], "forward": {"rev-vdW-DF2_zero_point_change_to_the_top_eV": -0.13, "rev-vdW-DF2_prefactor_over_the_top_at_300_°C_per_s": "5.5e+12", "log10_rate_constant_per_s": {"rev-vdW-DF2": [6.2, 7.4, 8.3], "r²SCAN+rVV10": [5.3, 6.7, 7.6], "optB88-vdW": [5.6, 6.9, 7.8], "RPBE": [5.9, 7.1, 8.0], "range": [0.9, 0.7, 0.7], "range_without_RPBE": [0.9, 0.7, 0.7]}}, "backward": {"rev-vdW-DF2_zero_point_change_to_the_top_eV": -0.03, "rev-vdW-DF2_prefactor_over_the_top_at_300_°C_per_s": "6.2e+12", "log10_rate_constant_per_s": {"rev-vdW-DF2": [7.3, 8.2, 8.9], "r²SCAN+rVV10": [4.8, 6.2, 7.2], "optB88-vdW": [8.0, 8.8, 9.4], "RPBE": [6.8, 7.8, 8.6], "range": [3.2, 2.6, 2.2], "range_without_RPBE": [3.2, 2.6, 2.2]}}, "from_the_gas": {"about": "Of an ideal gas that is trapped at every collision, and then either leaves or takes this step, on 15 sites a nm².", "collisions_per_site_and_s_at_10_Pa": [12000.0, 11000.0, 10000.0], "log10_chance_per_collision": {"rev-vdW-DF2": [-0.3, -0.9, -1.5], "r²SCAN+rVV10": [0.0, -0.1, -0.3], "optB88-vdW": [-1.4, -2.0, -2.4], "RPBE": [-10.2, -9.2, -8.6], "range": [10.2, 9.1, 8.3], "range_without_RPBE": [1.4, 1.9, 2.1]}}}, "in_rev-vdW-DF2": {"apart": {"CH3CHCH2*": "C to 1 Si; C to 1 Ir", "CH3CHCH*": "C to 1 Ir and 1 Si; C to 1 Si", "H*": "H to 1 Ir"}, "along_the_path": {"before": {"eV_against_the_top_on_the_structures_mesh": -0.72, "parting_C1–H3_Å": 1.11, "bonded": "C to 1 Ir; C to 1 Si"}, "top": {"eV_against_the_top_on_the_structures_mesh": 0.0, "parting_C1–H3_Å": 1.69, "bonded": "C to 2 Ir; H to 1 Ir; C to 1 Si"}, "after": {"eV_against_the_top_on_the_structures_mesh": -0.22, "parting_C1–H3_Å": 2.44, "bonded": "C to 2 Ir; H to 1 Ir; C to 1 Si"}}, "at_the_top": {"bonds_to_the_slab_Å": {"C1–Ir(s)": [2.12, 2.2], "H3–Ir(s)": [1.66], "C4–Si(s)": [1.93]}, "own_bonds_Å": {"C1–H2": 1.1, "C1–C4": 1.54, "C4–H5": 1.11, "C4–C6": 1.52, "C6–H7": 1.1, "C6–H8": 1.1, "C6–H9": 1.1}, "bader_charge_e": -0.74, "bader_charges_e": {"C1": -0.23, "H2": 0.04, "H3": -0.02, "C4": -0.57, "H5": 0.01, "C6": 0.02, "H7": 0.0, "H8": 0.01, "H9": -0.01}, "work_function_eV": {"clean": 4.95, "with_it": 4.69}, "d_band_centre_of_the_bonded_atoms_when_clean_eV": -2.11, "largest_move_of_a_slab_atom_Å": 0.41, "wavenumbers_cm-1": "710i 99 164 235 259 348 421 474 527 594 847 926 957 1040 1068 1085 1193 1247 1350 1432 1436 1923 2894 2914 2975 2980 2996", "structure_Å": "C1 0.00 0.00 1.05; H2 0.41 0.81 1.66; H3 -1.60 0.41 1.39; C4 0.11 -1.37 1.74; H5 1.02 -1.30 2.37; C6 -1.06 -1.84 2.60; H7 -0.84 -2.81 3.07; H8 -1.97 -1.95 1.99; H9 -1.27 -1.11 3.40; Ir(s) 0.90 -0.11 -0.87; Ir(s) -1.59 0.87 -0.20; Si(s) 0.62 -2.39 0.18"}}, "notes": ["No barrier was sought between the gas and its adsorbed state."], "run_times": ["a search for a fragment's poses with the learned potential PET-MAD (105 atoms): 378 s on 16 vCPUs (AMD EPYC).", "a search for a step's saddles with the learned potential PET-MAD (105 atoms): 544 s on 16 vCPUs (AMD EPYC).", "rev-vdW-DF2 search for a saddle and its ends in our DFT code, with the learned potential PET-MAD choosing the steps, 2 runs (105 atoms): 534 to 1,075 s each on 16 vCPUs (AMD EPYC).", "rev-vdW-DF2 relaxation of a slab in our DFT code (96 atoms): 55 s on 16 vCPUs (AMD EPYC).", "rev-vdW-DF2 single point on a slab in our DFT code, with a search for lower electronic states, 3 runs (96 to 105 atoms): 29 to 266 s each on 16 vCPUs (AMD EPYC).", "r²SCAN+rVV10 single point on a slab in our DFT code, with a search for lower electronic states, 2 runs (96 to 105 atoms): 116 to 186 s each on 16 vCPUs (AMD EPYC).", "optB88-vdW single point on a slab in our DFT code, with a search for lower electronic states, 2 runs (96 to 105 atoms): 31 to 38 s each on 16 vCPUs (AMD EPYC).", "RPBE single point on a slab in our DFT code, with a search for lower electronic states, 2 runs (96 to 105 atoms): 21 to 25 s each on 16 vCPUs (AMD EPYC).", "searches for saddles and their ends with a learned potential, and not DFT (105 atoms): 34 s on one shared H100.", "rev-vdW-DF2 force constants of an adsorbate by finite differences in our DFT code, 2 runs (105 atoms): 513 to 612 s each on 16 vCPUs (AMD EPYC)."]}